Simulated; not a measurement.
{"formula": "RbLiPuTe3", "space_group": "Cmcm", "property": "relaxed structure and formation energy", "method": {"name": "r²SCAN+rVV10", "program": "our DFT code", "known_error": "On compounds of Pa to Cm in our tests, with or without rVV10, it missed over 50 measured formation enthalpies by 0.07 to 0.08 eV per atom and 147 volumes by 2.2% on average."}, "notes": ["A learned potential took the relaxation's first steps, and DFT finished it. No distortion of lower symmetry was looked for, except any that an order of spins or orbitals brings, so the crystal may be unstable against one.", "The values with spin–orbit coupling rest on a further run, with no atom moved and the spins started along c. All the others leave it out. With Pa to Cm we haven't tested the coupling's effect on the formation energy against measurement, and it can differ much between functionals and between programs.", "The hull is built from a list of measured and predicted phases of these elements, in the same method. Most of those were relaxed by a learned potential and then loosely by DFT, which in a few left the potential's cell as it was.", "In our tests the cohesive energies of Th to Cm missed by up to 1 eV per atom.", "The density takes Pu's mass number as 244.", "A label such as Te1 counts that element's sites, in the structure's order.", "The formation energy is relative to bcc Rb, bcc Li, distorted δ-Pu (not its usual form, antiferromagnetic in r²SCAN+rVV10, unlike the real metal) and trigonal Te.", "Our list of phases has no other structure of this formula, so none was compared.", "A partly filled 5f shell has several states in r²SCAN, and a calculation can end in one that is up to 0.1 eV per atom above the lowest, with another gap and another ranking of the magnetic orders.", "The moments on plutonium are the spins alone, without the orbital moment, which opposes the spin and is usually as large or larger. The real moments on plutonium, and their order, may be quite different, or they may vanish. With five 5f electrons plutonium's real moment is about 1 μB at most, and with six it is zero, so a larger spin here doesn't mean a larger real moment.", "Plutonium has no stable isotope, so this crystal is radioactive.", "Its gap is called direct or indirect in the zone of the magnetic cell, which is twice as large as the crystal's primitive cell and folds its bands.", "Its band edges weren't searched for again with spin–orbit coupling, so its gap with that may be too wide. Its two gaps alone don't show whether spin–orbit coupling has inverted the bands.", "r²SCAN+rVV10 can choose the wrong magnetic order, or give one to a crystal that really has none."], "caution": "Some of these results are doubtful; see the notes after them.", "structure": {"cell": {"a": 4.554, "b": 15.359, "c": 11.657}, "sites": [["Rb", "4c", 0, 0.2539, 0.25], ["Li", "4c", 0, 0.5385, 0.25], ["Pu", "4a", 0, 0, 0], ["Te", "4c", 0, 0.9392, 0.25], ["Te", "8f", 0, 0.3713, 0.5478]], "relaxed_in": "r²SCAN+rVV10", "before_relaxation": {"source": "a calculated one from the Open Quantum Materials Database", "space_group": "Cmcm", "cell": {"a": 4.571, "b": 15.761, "c": 11.639}, "sites": [["Rb", "4c", 0, 0.2554, 0.25], ["Li", "4c", 0, 0.5357, 0.25], ["Pu", "4a", 0, 0, 0], ["Te", "4c", 0, 0.9401, 0.25], ["Te", "8f", 0, 0.3746, 0.5481]]}}, "values": {"formation_energy_eV_per_atom": -1.222, "energy_above_hull_meV_per_atom": 49, "cohesive_energy_eV_per_atom": 3.5, "band_gap_eV": 0.21, "gap_is_direct": false, "least_direct_gap_eV": 0.33, "density_g_per_cm3": 5.86, "volume_Å3_per_atom": 33.97, "magnetic_order": "antiferromagnetic", "kind_of_order_is_decided_in_this_method": true, "net_moment_μB_per_formula_unit": 0.0, "formation_energy_with_spin_orbit_eV_per_atom": -1.227, "band_gap_with_spin_orbit_eV": 0.12, "dimensions_of_bonding": 3, "is_polar": false, "nearest_neighbours_Å": {"Li–Te": 2.73, "Pu–Te": 3.06, "Rb–Te": 3.64}, "neighbours": {"Rb": "8 Te (2 at 3.64, 4 at 3.80 and 2 at 3.91 Å)", "Li": "4 Te (2 at 2.73 and 2 at 2.74 Å) [LiTe₄ tetrahedron, angles 106 to 119°]", "Pu": "6 Te (2 at 3.06 and 4 at 3.07 Å) [PuTe₆ octahedron, angles 84 to 96°]", "Te1": "2 Li at 2.74 Å (112° apart), 2 Pu at 3.06 Å and 2 Rb at 3.64 Å", "Te2": "1 Li at 2.73 Å, 2 Pu at 3.07 Å and 3 Rb (2 at 3.80 and 1 at 3.91 Å)"}, "shortest_distances_of_other_pairs_Å": {"Li–Pu": 3.75}, "lowest_mixture_of_other_formulas": [{"formula": "RbPuTe2", "space_group": "R-3m", "share_of_atoms": 0.533, "formation_energy_eV_per_atom": -1.453, "structure_is_by_analogy": true}, {"formula": "Li2Te", "space_group": "Fm-3m", "share_of_atoms": 0.25, "formation_energy_eV_per_atom": -1.178, "structure_is_from": "the Materials Project"}, {"formula": "PuTe3", "space_group": "Cmcm", "share_of_atoms": 0.133, "formation_energy_eV_per_atom": -0.963, "structure_is_from": "the Materials Project"}, {"formula": "Rb2Te3", "space_group": "Pnma", "share_of_atoms": 0.083, "formation_energy_eV_per_atom": -0.872, "structure_is_from": "the Materials Project"}], "energy_above_that_mixture_meV_per_atom": 49}, "repeats": [{"of": "relaxation and ground state", "report": ["VASP relaxed RbLiPuTe₃ again in r²SCAN+rVV10, from our DFT code's structure but with its own starting spins, with VASP's own PAW files and energies of the elements. Our DFT code's values are in brackets.", "It has space group Cmcm, with a = 4.551 Å (4.554 Å), b = 15.397 Å (15.359 Å), c = 11.668 Å (11.657 Å), and no atom shifted by more than 0.013 Å within the cell.", "Formation energy: −1.225 eV per atom (−1.222).", "Volume: 34.07 Å³ per atom (33.97).", "Gap: 0.22 eV (0.21).", "Net moment: 0.00 μB per formula unit (0.00).", "Largest site moment: 4.48 μB (4.51).", "Magnetism: antiferromagnetic, with no net moment. Spins are parallel out to 7.40 Å, and opposed in all of the Pu–Pu pairs at 8.03 Å and in none at 9.10 Å. The spins form alternating (010) layers, 7.7 Å apart. The pairs that Te bridges at over 140° are Pu–Te–Pu at 5.83 Å (145°), all parallel. The moments within atomic spheres, whose radii are about 0.4 of each atom's shortest bond and so grow with it, are Pu ±4.48, Te1 ±0.11, Te2 ±0.12 μB.", "This is the lowest state found from nine collinear starts. On the structure relaxed from parallel spins, rougher runs with fewer k-points give the states these energies in meV per Pu, by the share of Pu–Pu pairs that are opposed: this order (none at 4.55 Å, none at 5.83 Å and all at 8.03 Å), −5.2; none at 4.55 Å, half at 5.83 Å and all at 8.03 Å, −0.7; parallel, 0; none at 4.55 Å, half at 5.83 Å and none at 8.03 Å, +3.3; none at 4.55 Å, all at 5.83 Å and all at 8.03 Å, +32. With the full k-points, and relaxed only where that promised a gain, this state lies 4.0 meV per Pu below parallel spins. Relaxing this order promised next to no gain, so its structure is the one to which the parallel start relaxed. The list leaves out further states, from +6.1 up."], "run_times": {"this_calculation": ["The learned potential PET-OMat, finite-difference Hessian to precondition DFT's relaxation (12 atoms): 12 s on 4 vCPUs (AMD EPYC)."]}}], "notes_on_the_results": {"notes": ["Through its 4 Te, Li shares edges with 4 Pu, and corners with 2 Li (Li–Te–Li 112°). Through its 6 Te, Pu shares edges with 4 Li and 2 Pu, and corners with 2 Pu (Pu–Te–Pu 144°). That count leaves out Rb.", "In r²SCAN+rVV10, a gap as narrow as this crystal's is often half the real one, or less."]}, "run_times": {"relaxation_and_ground_state": ["The learned potential PET-OMat, first guess at the structure, which DFT may not use (12 atoms): 10 s on 4 vCPUs (AMD EPYC).", "Our DFT code, r²SCAN+rVV10 single point, 3 runs (12 atoms, spin-polarised): from 1.9 min to 2.8 min (both of those: 48 k-points, light settings) on 4 vCPUs (Intel Xeon), summing to 7.4 min.", "Our DFT code, r²SCAN+rVV10 single point, 11 runs (spin-polarised): from 37 s (12 atoms, 120 k-points) to 1.9 min (24 atoms, 60 k-points) on 16 vCPUs, summing to 14 min.", "Our DFT code, r²SCAN+rVV10 relaxation (12 atoms, 81 k-points, spin-polarised, 6 steps): 3.0 min on 16 vCPUs (Intel Xeon).", "Our DFT code, r²SCAN+rVV10 single point with band energies, 3 runs (24 atoms, spin-polarised): from 1.7 min (20 k-points, bands at 12 k-points) to 2.6 min (60 k-points, bands at 53 k-points) on 16 vCPUs (Intel Xeon), summing to 6.5 min.", "Our DFT code, r²SCAN+rVV10+SOC single point with band energies (24 atoms, 20 k-points, bands at 12 k-points): 24 min on 16 vCPUs (Intel Xeon).", "Together these used 13 vCPU-hours."]}}